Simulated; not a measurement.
{"formula": "MgSe2O6F2", "space_group": "P-3", "property": "Bader charges", "method": {"name": "r²SCAN+rVV10, with Bader's analysis of the density", "program": "our DFT code", "known_error": "In our tests on over 100 crystals, our DFT code's and VASP's mean charges of an element differed by 0.01 e in the median, and by about 0.3 e at most, in perchlorates, where our DFT code's match a calculation with all the electrons."}, "notes": ["A Bader charge is not an oxidation state: in a salt it's usually smaller, and in an alloy it also counts how the atoms share the space.", "Our own script averages the atoms' charges, and gives any maximum of the density on a bond between two like atoms of a non-metal or metalloid to those atoms.", "The remaining notes are on the crystal's structure and ground state.", "The gap in r²SCAN+rVV10 is typically 20 to 30% too narrow, by our tests."], "structure": {"cell": {"a": 5.163, "c": 6.785}, "sites": [["Mg", "1a", 0, 0, 0], ["Se", "2d", "1/3", "2/3", 0.2288], ["O", "6g", 0.0487, 0.3448, 0.1774], ["F", "2d", "1/3", "2/3", 0.481]], "relaxed_in": "r²SCAN+rVV10", "starting_structure": "a calculated one from the Alexandria database"}, "values": {"mean_charges_e": {"Mg": 1.79, "Se": 3.07, "O": -1.12, "F": -0.61}, "mean_basin_volumes_Å3": {"Mg": 4.6, "Se": 8.3, "O": 16.2, "F": 15.7}}, "ground_state": {"method": "r²SCAN+rVV10", "program": "our DFT code", "energy_above_hull_meV_per_atom": 74, "magnetic_order": "none"}, "notes_on_the_results": {"notes": ["The basins leave out 4% of the cell, where the density is under 0.001 electrons per bohr³."]}, "run_times": {"this_property": ["Our DFT code, r²SCAN+rVV10 single point with Bader charges (11 atoms, 294 k-points): 18 s on 4 vCPUs (AMD EPYC)."]}}